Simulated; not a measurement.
{"property": "adsorption energy", "adsorbate": "SiH3(NSi2H6)", "adsorbate_name": "trisilylamine", "adsorbate_formula": "H9NSi3", "surface": "TiN(111), with a full layer of NH in the places of the next N", "series": ["Adsorption of the monoaminosilanes on TiN(111), with a full layer of NH in the places of the next N, changing the amino group", "Adsorption of SiH3(NSi2H6) on NHx-ended nitrides, changing the nitride", "Adsorption of SiH3(NSi2H6) on TiN(111), changing how the surface is ended"], "definition": "The energy of the slab with one adsorbate, less those of the relaxed clean slab and the free adsorbate, so that a negative one means binding. It has no zero-point, thermal or spin–orbit term.", "method": "Plane-wave PAW DFT, with a dipole correction and Gaussian smearing of 0.2 eV, extrapolated to none. r²SCAN+rVV10 relaxed the slabs at a cutoff of 570 eV with a shifted 2×2 mesh, and their energies are single points with a shifted 3×3 mesh. rev-vdW-DF2 and vdW-DF2 each relaxed the lowest structure and its references again, with no search of its own (so a looser form may be lower in it) and with the slab scaled to its own lattice, at 510 eV (570 for vdW-DF2). The free adsorbate is in a box, at Γ with 0.01 eV of smearing, relaxed from a conformer that the learned potential OrbMol chose. The DFT code's cutoffs are the middle of a smooth edge, and its single points have its search for lower electronic states. The slab's runs have no spin.", "slab": "The slab was cut from the bulk crystal, with 7 atomic layers, of which 4 are Ti. The lowest 3 are held at the bulk's places. A held layer of O covers its back. Its cell has 48 Ti, 48 N, 12 H and 12 O, and one adsorbate on one side, which is 1.08 per nm².", "search": "The learned potential PET-MAD with D3 and another learned potential proposed poses from 240 starts and 48 further moves. DFT took a few steps in 10 trials, and went on to relax 4. The search was for the whole molecule, and didn't look for its reactions, whose products may lie much lower. Starts were put in contact, so a barrier may lie between the gas and a structure here.", "known_errors": "This sort of face wasn't checked against measurements. On others r²SCAN+rVV10 mostly bound small adsorbates too strongly, with mean errors of 23% for atoms, radicals and CO on bare metals, 31% for other molecules there and 41% on bare conducting compounds. Against the RPA on its own structures, on Cu, Ru, Mo and TiN, r²SCAN+rVV10 bound molecules more strongly by 0.42 eV on average (44%, in 38 cases), and atoms and radicals by 0.45 eV (12%, in 17). rev-vdW-DF2 did so by 21% and 13%. In 70 random cases, two searches that were at least as thorough as this one differed by over 0.05 eV in five (by up to 1.2 eV, or about 50%), and in a sixth only one of them found a minimum with the molecule whole. So a lower structure is missed in a few per cent or more. In 25 cases, 1.3 to 2 times the area moved the energy by 0.02 eV on average (1%), and 0.19 at most. On ten metallic faces two more held layers moved CO's and O's energies by 0.06 eV on average (2%), and by 0.13 at most.", "notes": ["The full, ordered layer is an idealised ending."], "adsorption_energy_eV": {"r²SCAN+rVV10": -0.52, "rev-vdW-DF2": -0.48, "vdW-DF2": -0.49}, "agreement": "The 3 functionals agree on the sign. They span 0.04 eV, or 8% of r²SCAN+rVV10's value.", "log10_of_the_desorption_rate_per_s": {"about": "Only an estimate, which takes the binding energy for the barrier. Its prefactor of 1e16 per second is assumed, and could be off by two or three powers of ten. Each 0.1 eV of error in the energy is about another, and r²SCAN+rVV10 mostly binds too strongly, so the true rate is probably higher, and may lie outside the range. A reaction may come first.", "150 °C": {"r²SCAN+rVV10": 10, "range_over_the_functionals": [10, 10]}, "300 °C": {"r²SCAN+rVV10": 11, "range_over_the_functionals": [11, 12]}}, "in_r²SCAN+rVV10": {"geometry": {"about": "A bond here is a distance within 0.4 Å of the sum of two covalent radii, or 0.3 Å with H.", "binding": "No atom of it is within bonding distance of the surface, and it has no ordinary hydrogen bond.", "pair_that_comes_nearest_to_a_bond_ang": {"adsorbate Si to surface H": 3.05}, "height_of_its_lowest_N_over_the_outermost_N_ang": 3.4, "largest_move_in_the_slab_but_for_H_ang": {"Ti": 0.01}, "shortest_distance_to_its_periodic_images_ang": 5.89}, "parts_of_the_energy_eV": {"straining_the_slab": 0.0, "straining_the_adsorbate": 0.05, "between_its_periodic_images_without_the_slab": -0.01, "joining_the_two_in_those_shapes": -0.56}, "rVV10's_term_within_the_whole_eV": -0.41, "bader_charges_e": {"net_on_the_adsorbate's_atoms": 0.0}, "dipole_of_the_free_adsorbate_debye": 0.01, "work_function_clean_and_covered_eV": [2.49, 2.63], "structure": {"about": "In Å, from the slab's nearest atom, with z along the outward normal.", "cell_ang": [[10.347, 0.0, 0.0], [-5.174, 8.961, 0.0], [0.0, 0.0, 31.0]], "adsorbate": ["Si 1.75 -3.02 2.51", "H 0.97 -4.10 1.85", "H 1.98 -3.42 3.92", "H 3.08 -2.87 1.85", "Si 1.74 -0.02 2.51", "N 0.88 -1.52 2.39", "Si -0.85 -1.53 2.50", "H 3.07 -0.16 1.85", "H 0.95 1.05 1.85", "H 1.97 0.38 3.92", "H -1.32 -1.52 3.92", "H -1.39 -0.31 1.84", "H -1.38 -2.75 1.85"], "nearest_atoms_of_the_slab": ["H 0.00 0.00 0.00", "H 0.00 -3.05 0.00", "H 2.64 -1.52 0.00", "H -2.60 -1.52 0.00", "H 2.62 -4.53 0.00", "H 2.62 1.49 0.00", "H -2.57 -4.50 0.01", "H 5.19 -3.02 0.01", "H 0.02 2.95 0.01", "H -2.57 1.46 0.01", "H 0.02 -6.00 0.01", "H 5.19 -0.03 0.01", "N 0.02 -0.02 -1.01", "N 2.61 -1.51 -1.01", "N 0.02 -3.01 -1.01", "N -2.56 -1.51 -1.01", "N 2.61 -4.50 -1.01", "N 2.61 1.48 -1.01", "N -2.56 -4.50 -1.01", "N 0.02 -5.99 -1.01", "N -2.56 1.47 -1.01", "N 5.20 -3.00 -1.01", "N 0.02 2.97 -1.01", "N 5.20 -0.02 -1.01"]}}, "as_the_other_functionals_relaxed_it": {"rev-vdW-DF2": {"lattice_longer_by_percent": 0.1, "distance_from_its_Si_to_H_ang": 3.07}, "vdW-DF2": {"lattice_longer_by_percent": 2.5, "distance_from_its_Si_to_H_ang": 3.23}}, "orbital_levels_from_the_vacuum_eV": {"about": "An empty level within 1.2 eV of the vacuum is left out.", "r²SCAN+rVV10": {"free_adsorbate": {"highest_filled": -6.68}}}, "runs_below": "They are those on the slab with its adsorbate, and any that ran out of memory. The references' had like inputs, and are left out with their warnings. The first steps were stopped after six on purpose, which the DFT code can call a failure.", "run_times": ["relaxations with a learned potential, and not DFT (133 atoms): 45 s on one shared H100.", "search for poses with the learned potential PET-MAD-S 1.6.0 and D3 (133 atoms): 1,280 s on 16 vCPUs (AMD EPYC).", "r²SCAN+rVV10 first steps from several poses in the DFT code, 3 runs (133 atoms): 473 to 1,082 s each on 8 vCPUs (AMD EPYC).", "r²SCAN+rVV10 relaxation, 2 runs (133 atoms): 115 to 297 s each on 8 vCPUs (AMD EPYC).", "run in the DFT code that needed more memory, 2 runs: 398 to 762 s each on 8 vCPUs (AMD EPYC).", "r²SCAN+rVV10 single point (133 atoms): 446 s on 16 vCPUs (AMD EPYC).", "r²SCAN+rVV10 single point, 2 runs (133 atoms): 533 to 723 s each on 8 vCPUs (AMD EPYC, Intel Xeon).", "rev-vdW-DF2 relaxation (133 atoms): 590 s on 8 vCPUs (Intel Xeon).", "rev-vdW-DF2 single point (133 atoms): 172 s on 8 vCPUs (AMD EPYC).", "vdW-DF2 relaxation (133 atoms): 204 s on 8 vCPUs (AMD EPYC).", "vdW-DF2 single point (133 atoms): 106 s on 16 vCPUs (AMD EPYC)."]}